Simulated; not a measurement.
{"formula": "LaMo6Se4S4", "space_group": "P1", "property": "surface energy and work function", "of": {"face": "(0 1 0)", "terminations": ["La, with S at 0.76 Å beneath it as cut", "Se, with Mo at 0.74 Å beneath it as cut"]}, "method": {"name": "r²SCAN on a slab", "program": "dft", "known_error": "In our r²SCAN tests, work functions were 0.2 eV too low on average and up to 0.7 (37 faces of 16 crystals), and five elements' mean surface energies within 21% of measurement; compounds' are untested."}, "notes": ["The surface stress is rough: in our test on one face of a metal, it went from 0.8 to 1.9 N/m with the mesh and the thickness.", "The cut breaks 6.7 La–Se (3.15 to 3.28 Å), 2.2 La–S (2.89 Å), 2.2 Mo–S (2.65 Å) and 2.2 Mo–Se (2.68 Å) bonds per nm², for the two new faces together.", "The slab's two sides differ, so its energy and stress are their means, and any pair of numbers is in the order of the terminations.", "The slab is bare and stoichiometric. A learned potential (PET-OMat) chose its cut and starting positions, from which r²SCAN relaxed it, with its middle held. A reconstruction may have been missed, and no other thickness was tried."], "caution": "Some of these results are doubtful; see the notes after them.", "values": {"mean_surface_energy_J_per_m2": 0.72, "work_function_eV": [3.13, 5.28], "mean_tensile_surface_stress_averaged_over_directions_N_per_m": -2.3, "outer_atoms_move_out_from_slab_middle_A": [{"La": -1.46}, {"Se": 0.09}]}, "structure": {"cell": {"a": 6.68, "b": 6.694, "c": 6.743, "alpha": 90.34, "beta": 90.87, "gamma": 90.66}, "sites": [["La", "1a", 0, 0, 0], ["Mo", "1a", 0.2465, 0.5389, 0.577], ["Mo", "1a", 0.426, 0.2179, 0.441], ["Mo", "1a", 0.4502, 0.5598, 0.2389], ["Mo", "1a", 0.5684, 0.4029, 0.7585], ["Mo", "1a", 0.594, 0.7501, 0.5556], ["Mo", "1a", 0.7749, 0.4232, 0.4207], ["Se", "1a", 0.2551, 0.86, 0.3725], ["Se", "1a", 0.3908, 0.7375, 0.8774], ["Se", "1a", 0.6268, 0.2282, 0.1187], ["Se", "1a", 0.8938, 0.6112, 0.7531], ["S", "1a", 0.1351, 0.3591, 0.2638], ["S", "1a", 0.2513, 0.2265, 0.7492], ["S", "1a", 0.7443, 0.114, 0.6189], ["S", "1a", 0.7688, 0.7362, 0.2478]], "relaxed_in": "r²SCAN", "starting_structure": "a calculated one from the Materials Project", "slab": {"atoms": 30, "thickness_A": 13.4, "surface_cell": {"a": 6.68, "b": 6.74, "gamma": 89.1}}}, "ground_state": {"method": "r²SCAN", "program": "dft", "energy_above_hull_meV_per_atom": 6, "magnetic_order": "none"}, "notes_on_the_results": {"notes": ["Relaxing moves La atoms by up to 1.5 Å, so the values are of a face that has rearranged, and may no longer end as it was cut.", "The slab has a gap of 0.16 eV, at whose middle the Fermi level is taken.", "Another cut of this face gives 0.66 J/m², as the mean of its two sides.", "The remaining notes are on the crystal's structure and ground state.", "The ground state's Fermi level lies about 0.2 eV below a gap of about 1.0 eV, with 1 hole between them for every 15 atoms."]}, "run_times": {"this_property": ["The learned potential PET-OMat, first guess at the structure, which DFT may not use (15 atoms): 8 s on 4 vCPUs (Intel Xeon).", "The learned potential PET-OMat, screening and relaxations of candidate slabs, 3 runs (at most 112 atoms): from 90 s (1 face) to 5.4 min (14 faces) on 16 vCPUs, summing to 8.9 min.", "r²SCAN relaxation in a fixed cell (45 atoms, 24 k-points, cell with vacuum, 6 steps): 2.4 min on 16 vCPUs (Intel Xeon).", "r²SCAN single point, 2 runs: 7 s (45 atoms, 54 k-points, cell with vacuum) and 12 s (30 atoms, 450 k-points) on one H100 GPU.", "r²SCAN single point (15 atoms, 756 k-points): 75 s on 16 vCPUs (AMD EPYC).", "r²SCAN relaxation in a fixed cell, 4 runs (cell with vacuum): from 89 s (30 atoms, 36 k-points, 11 steps) to 1.8 min (60 atoms, 18 k-points, 6 steps) on 16 vCPUs (AMD EPYC), summing to 6.6 min.", "r²SCAN single point, 7 runs: from 74 s (15 atoms, 810 k-points) to 3.6 min (60 atoms, 45 k-points, cell with vacuum) on 16 vCPUs, summing to 14 min.", "r²SCAN single point with band energies, 2 runs (30 atoms, 81 k-points, bands at 20 k-points, cell with vacuum): 81 s to 3.5 min each on 16 vCPUs.", "Together these used 10 vCPU-hours and 19 s of an H100.", "These runs were for 5 cuts of its faces together."]}}